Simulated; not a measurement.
{"formula": "Mn2ZnAs2", "space_group": "C2", "property": "relaxed structure and ground state", "method": {"name": "r²SCAN", "program": "VASP 6.6.1", "in_general": "The crystal is relaxed with density functional theory in VASP, a plane-wave PAW code, using r²SCAN, a meta-GGA functional, with spin. DFT starts from a learned potential's guess (PET-MAD or PET-OMat) where that lies near the starting structure, and from the starting structure too where the guess goes far. A few collinear magnetic orders are tried wherever a moment survives, and the relaxation keeps the starting symmetry unless such an order lowers it. All this is at 0 K, for perfectly ordered crystals, without zero-point energy, spin–orbit coupling, a Hubbard U or long-range dispersion forces. VASP gives the energies, forces and stresses, and our own optimiser moves the atoms and the cell, with the stress corrected for the finite cutoff.", "caveats": ["This follows a structure of 1991, with all the Zn in octahedra. The real crystal may have Zn and Mn mixed."]}, "values": {"volume_Å3_per_atom": 19.52, "density_g_per_cm3": 5.53, "formation_energy_eV_per_atom": -0.316, "cohesive_energy_eV_per_atom": 3.04, "band_gap_eV": 0.62, "least_direct_gap_eV": 0.71, "magnetic_order": "antiferromagnetic", "net_spin_moment_μB_per_formula_unit": 0.0, "largest_atomic_spin_moment_μB": 3.96}, "structure": {"cell": {"a": 6.626, "b": 4.455, "c": 6.715, "beta": 99.99}, "sites": [["Mn", "4c", 0.1676, 0, 0.3725], ["Zn", "2a", 0, 0.2431, 0], ["As", "4c", 0.2204, 0.0128, 0.7603]], "relaxed_in": "r²SCAN", "starting_structure": "a calculated one from the Materials Project", "before_relaxation": {"space_group": "P-3m1", "cell": {"a": 3.958, "c": 6.418}, "sites": [["Mn", "2d", "1/3", "2/3", 0.3775], ["Zn", "1a", 0, 0, 0], ["As", "2d", "1/3", "2/3", 0.7563]]}}, "notes_on_the_results": {"notes": ["Relaxed Mn₂ZnAs₂: space group C2, 5 atoms in the primitive cell, 19.52 Å³ per atom, 5.53 g/cm³", "The crystal began in space group P-3m1 with 5 atoms in the primitive cell, and lost some of that symmetry.", "Neighbours: Mn has 4 As (1 at 2.51, 2 at 2.57 and 1 at 2.61 Å), 1 Zn at 2.78 Å and 3 Mn (2 at 2.90 and 1 at 3.03 Å) [MnAs₄ tetrahedron, angles 101 to 121°]. Zn has 4 As (2 at 2.54 and 2 at 2.57 Å) and 2 Mn at 2.78 Å [ZnAs₄, with angles of 99, 103, 123 and 133°]. As has 4 Mn (1 at 2.51, 2 at 2.57 and 1 at 2.61 Å) and 2 Zn at 2.54 and 2.57 Å. The shortest Zn–Zn distance is 3.99 Å.", "Formation energy: −0.316 eV per atom, from antiferromagnetic δ-Mn (space group Im-3m, lower in r²SCAN than its usual form), hcp Zn (space group P6_3/mmc) and black As (space group Cmce, not its usual form).", "Magnetism: antiferromagnetic, with no net moment. Spins are opposed in all of the Mn–Mn pairs at 2.90 Å and in none at 3.03 Å. The moments within atomic spheres, whose radii are about 0.4 of each atom's shortest bond and so grow with it, are Mn ±3.96 μB.", "This is the lowest state found from 19 collinear starts. On one structure from earlier in the search, far from the final one, rougher runs with fewer k-points give the states these energies in meV per Mn, by the share of Mn–Mn pairs that are opposed: this order (2/3 at 2.96 Å, none at 5.11 Å and 1/3 at 5.49 Å), −331; all at 2.96 Å, all at 5.11 Å and all at 5.49 Å, −329; 2/3 at 2.96 Å, 1/3 at 5.11 Å and 1/3 at 5.49 Å, −315; 1/3 at 2.96 Å, all at 5.11 Å and 2/3 at 5.49 Å, −214; parallel, 0. With each relaxed and with the full k-points, this state lies 348 meV per Mn below parallel spins. The list leaves out further states, from −311 up. In the list, the states at −329, −214 and 0 are metals.", "Parallel spins gain 175 meV per Mn by a distortion that changes the crystal's symmetry, to which an opposed order led, and the comparison allows for that.", "Band gap (r²SCAN): 0.62 eV, indirect. The least direct gap is 0.71 eV. That is in the zone of the magnetic cell, which is twice as large as the crystal's primitive cell and folds its bands."]}, "run_times": {"this_calculation": ["The learned potential PET-OMat, first guess at the structure, which DFT may not use (5 atoms): 8 s on 4 vCPUs (AMD EPYC).", "VASP, r²SCAN single point, 5 runs (spin-polarised, light settings): from 59 s (5 atoms, 75 k-points) to 6.5 min (10 atoms, 144 k-points) on 4 vCPUs (AMD EPYC), summing to 17 min.", "VASP, r²SCAN single point, 24 runs (spin-polarised): from 2.9 min (5 atoms, 256 k-points, light settings) to 40 min (20 atoms, 135 k-points) on 16 vCPUs, summing to 5.3 h.", "VASP, r²SCAN single point (20 atoms, 135 k-points, spin-polarised): 26 min on 32 vCPUs (AMD EPYC).", "The learned potential PET-OMat, finite-difference Hessian to precondition DFT's relaxation, 18 runs: from 8 s (10 atoms) to 15 s (20 atoms) on 4 vCPUs (AMD EPYC), summing to 3.6 min.", "VASP, r²SCAN relaxation, 12 runs (spin-polarised): from 6.1 min (5 atoms, 243 k-points, 4 steps) to 3.2 h (20 atoms, 30 k-points, 19 steps) on 16 vCPUs, summing to 7.4 h.", "VASP, r²SCAN relaxation, 4 runs (spin-polarised): from 19 min (20 atoms, 30 k-points, 3 steps) to 68 min (20 atoms, 60 k-points, 8 steps) on 32 vCPUs, summing to 3.0 h.", "VASP, r²SCAN relaxation, unconverged, 2 runs (spin-polarised, 26 steps): 88 min (5 atoms, 196 k-points) and 2.4 h (10 atoms, 54 k-points) on 16 vCPUs (AMD EPYC).", "VASP, r²SCAN single point with band energies (10 atoms, 112 k-points, bands at 461 k-points, spin-polarised): 74 min on 16 vCPUs (AMD EPYC).", "Together these used 397 vCPU-hours."]}}